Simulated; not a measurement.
{"formula": "V3Ge", "space_group": "Pm-3n", "property": "relaxed structure and ground state", "method": {"name": "PBE0", "program": "dft", "in_general": "The crystal is relaxed with density functional theory in a plane-wave PAW code, using PBE0, a hybrid functional with a quarter of exact exchange, with spin. DFT starts from a learned potential's guess (PET-MAD or PET-OMat) where that lies near the starting structure, and from the starting structure too where the guess goes far. A few collinear magnetic orders are tried wherever a moment survives, and the relaxation keeps the starting symmetry unless such an order lowers it. All this is at 0 K, for perfectly ordered crystals, without zero-point energy, spin–orbit coupling, a Hubbard U or long-range dispersion forces. Here r²SCAN relaxes each crystal first and searches its magnetic orders. PBE0 then relaxes it again on a coarser k-mesh, and its energy is corrected to the usual mesh by the change that r²SCAN shows between the two. In HSE06, where we tested it, that leaves an error of about 2 meV per atom in an insulator, and up to 20 in a metal. Where both functionals give a crystal no moments and a gap of over 0.15 eV, and r²SCAN shows that the coarser mesh displaces its structure, that is corrected in the same way.", "caveats": ["In a magnetic alloy or element, PBE0 has several states of the d orbitals, and one of lower symmetry may lie below this one. In our tests in HSE06 one did in four of eight such metals, by 0.04 to 0.21 eV per atom. Opposed spins can themselves lower the symmetry and reach such a state, so the difference between the two orders may be off by as much."]}, "notes": ["In a magnetic alloy or element, PBE0 has several states of the d orbitals, and one of lower symmetry may lie below this one. In our tests in HSE06 one did in four of eight such metals, by 0.04 to 0.21 eV per atom. Opposed spins can themselves lower the symmetry and reach such a state, so the difference between the two orders may be off by as much."], "values": {"volume_Å3_per_atom": 13.28, "density_g_per_cm3": 7.05, "formation_energy_eV_per_atom": -0.464, "band_gap_eV": 0.0, "magnetic_order": "ferrimagnetic", "net_spin_moment_μB_per_formula_unit": 0.48, "largest_atomic_spin_moment_μB": 1.26}, "structure": {"cell": {"a": 4.736}, "sites": [["V", "6c", 0.25, 0, 0.5], ["Ge", "2a", 0, 0, 0]], "relaxed_in": "PBE0", "starting_structure": "a measured one from the Crystallography Open Database", "before_relaxation": {"space_group": "Pm-3n", "cell": {"a": 4.775}, "sites": [["V", "6c", 0.25, 0, 0.5], ["Ge", "2a", 0, 0, 0]]}}, "measured": ["Measured at an unlisted temperature: a = 4.775 Å (Soviet Physics - Solid State (New York) 20, 2090, 1978; COD 1538974). The relaxed volume is 2.4% smaller."], "notes_on_the_results": {"notes": ["Relaxed V₃Ge: space group Pm-3n, 8 atoms in the primitive cell, 13.28 Å³ per atom, 7.05 g/cm³", "Neighbours: V has 10 V (2 at 2.37 and 8 at 2.90 Å) and 4 Ge at 2.65 Å. Ge has 12 V at 2.65 Å [icosahedron].", "Formation energy: −0.464 eV per atom, from bcc V (space group Im-3m, ferromagnetic in the lowest state that our search found in PBE0, unlike the real metal) and Ge (space group Fd-3m).", "Magnetism: undecided, since its best parallel and opposed orders are too close to rank. The results here are for the one that is ferrimagnetic, with a net moment of 0.48 μB per formula unit (μ₀M = 0.106 T). Spins are opposed in all of the V–V pairs at 2.37 Å. The moments within atomic spheres, whose radii are about 0.4 of each atom's shortest bond and so grow with it, are V 1.26, 0.16 and −1.16 μB. r²SCAN searched the magnetic orders from ten collinear starts, and its best with opposed spins was then relaxed in PBE0, as were parallel spins. In PBE0 it lies 43 meV per V below them, give or take 67 on these k-meshes, which is too little to rank them. In r²SCAN itself, the best order with opposed spins lies 1.1 meV per V above parallel spins.", "This order strains the crystal by up to 0.3% and shifts atoms by up to 0.01 Å, which is averaged out in the structure above.", "PBE0 began from r²SCAN's result, and ran on a coarser k-mesh. r²SCAN doesn't end in one state on that mesh and on the usual one, so it can't correct the energy for that mesh, which may leave it off by up to 50 meV per atom.", "r²SCAN had relaxed the crystal to 13.27 Å³ per atom.", "Band gap (PBE0): none, so it is a metal."], "on_the_method": {"caveats": ["Its ground state is ferrimagnetic by opposed spins, unequal in size or number, on sites that are all alike in the starting structure."]}}, "run_times": {"this_calculation": ["r²SCAN single point, 14 runs: from 6 s (8 atoms, 500 k-points, light settings) to 53 s (8 atoms, 500 k-points, spin-polarised, light settings) on 4 vCPUs, summing to 4.5 min.", "r²SCAN single point, 5 runs (16 atoms, spin-polarised): from 5 s (250 k-points, light settings) to 40 s (432 k-points) on 16 vCPUs, summing to 1.7 min.", "r²SCAN relaxation (8 atoms, 500 k-points, spin-polarised, 4 steps): 4 s on 16 vCPUs (AMD EPYC).", "r²SCAN single point (16 atoms, 432 k-points, spin-polarised): 31 s on 16 vCPUs (AMD EPYC).", "r²SCAN single point (16 atoms, 54 k-points, spin-polarised): 71 s on 4 vCPUs (AMD EPYC).", "PBE0 single point, 5 runs: from 36 s (8 atoms, 108 k-points) to 23 min (16 atoms, 54 k-points, spin-polarised) on 16 vCPUs, summing to 35 min.", "PBE0 relaxation, 2 runs (spin-polarised, 4 steps): 2.3 min (8 atoms, 108 k-points) and 20 min (16 atoms, 54 k-points) on 16 vCPUs (AMD EPYC).", "Together these used 16 vCPU-hours."]}}